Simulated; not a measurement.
{"formula": "La3Mg2Ag4", "space_group": "C2/m", "property": "orbital make-up of the electronic states", "method": {"name": "r²SCAN, with Löwdin's projections of the states", "program": "our DFT code", "known_error": "In our tests on 61 crystals, our DFT code and VASP agreed within 0.05 eV on a centre and 1 point on a share nine times in ten, but another choice of orbitals often changes a share by 10 to 60% of itself, and typically moves a centre by 0.1 eV, or by 0.3 for an early metal's d and 0.7 for a metal's p."}, "notes": ["Our DFT code projects the states on free atoms' orbitals, made orthogonal by Löwdin's method, and our own script averages over energy, so counts and shares are approximate.", "A shell's centre is the mean energy of the middle 80% of its filled states, over all its element's atoms, and its marks are the means around their 10% and 90% points. Its count includes its share of the bonds, so a formally empty shell has one too.", "Energies are from the Fermi level, and states are counted down to −12 eV, or −17 for La 5d. A shell may have gaps between its marks, so its centre is a mean and needn't be a level. Weight in a distant band can pull a mark far out, and the centre too.", "Densities of states are of both spins, and are converged to about 5%, except beside narrow peaks and in dips. Those at the Fermi level are averaged over about 0.1 eV, so beside a steep edge they take in its tail.", "The rest of the states lies in shells that aren't named, such as most elements' outer s, or in no orbital, as between the atoms. Most metals' empty p shells aren't projected on, so their neighbours' counts and shares take in part of that weight.", "The d shell of La is wide enough to take in part of the neighbours' states, so its weight in the filled states and at the Fermi level can be too high.", "The f shell of La is empty in the free atom, so its count is mixed in from other states, and its weight in the filled states and at the Fermi level depends much on the projection."], "structure": {"cell": {"a": 11.522, "b": 4.863, "c": 9.212, "beta": 117.26}, "sites": [["La", "2a", 0, 0, 0], ["La", "4i", 0.3636, 0, 0.3085], ["Mg", "4i", 0.3317, 0, 0.6621], ["Ag", "4i", 0.0737, 0, 0.4034], ["Ag", "4i", 0.2735, 0, 0.9316]], "relaxed_in": "r²SCAN", "starting_structure": "a calculated one from the Alexandria database"}, "values": {"filled_shells": {"La 5d": {"electrons_per_atom": 2.5, "centre_eV": -1.64, "lower_mark_eV": -4.9, "upper_mark_eV": -0.2}, "La 4f": {"electrons_per_atom": 0.1, "centre_eV": -1.42, "lower_mark_eV": -5.2, "upper_mark_eV": -0.1}, "Ag 4d": {"electrons_per_atom": 9.8, "centre_eV": -5.13, "lower_mark_eV": -5.6, "upper_mark_eV": -4.6}}, "states_at_the_fermi_level_per_eV_per_atom": 0.6, "mean_states_per_eV_per_atom_in_ranges_from_the_fermi_level": {"−1.5 to 0 eV": 0.55, "−0.3 to 0 eV": 0.76, "0 to 0.3 eV": 0.62, "0 to 1.5 eV": 0.97}, "shares_at_the_fermi_level_percent": {"La 5d": 58, "La 4f": 7, "Ag 4d": 3, "the rest": 33}, "states_at_the_fermi_level_per_eV_per_atom_of_its_element": {"La 5d": 1.04, "La 4f": 0.12, "Ag 4d": 0.036}}, "ground_state": {"method": "r²SCAN", "program": "our DFT code", "energy_above_hull_meV_per_atom": 30, "magnetic_order": "none"}, "notes_on_the_results": {"notes": ["Within 1.5 eV of the Fermi level the density of states, per eV and atom and averaged over about 0.1 eV, is highest (2.79) at the upper end of that range. Within 1.5 eV of the Fermi level it is lowest (0.32) at −0.95 eV."]}, "run_times": {"this_property": ["Our DFT code, r²SCAN single point with density of states (9 atoms, 9×9×9 k-mesh, 16×16×16 k-mesh for the density of states): 2.0 min on 16 vCPUs (AMD EPYC)."]}}